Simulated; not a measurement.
{"formula": "SrGaGe", "space_group": "P3m1", "property": "optical response and colour of a metal", "method": {"name": "r²SCAN", "program": "dft", "known_error": "In our tests on 21 metals, its reflectance near 633 nm missed the measured one by 4 percentage points in the median, but by 19 to 28 in copper, TiN and AuAl₂, and in an earlier test by 38 in VN."}, "notes": ["The spectrum is that of independent particles, without local fields or spin–orbit coupling. The free electrons' damping isn't calculated, but taken as 0.1 eV. The transitions between bands are smeared by 0.1 eV, and their lifetimes, which would smooth peaks and dips, are left out.", "A reflectance is a flat surface's at normal incidence, and the colour is that of its mirror reflection in daylight. They and ε are means over polarisations. The film is free-standing and has that mean ε, and the sunlight is AM1.5G. The sphere is far smaller than the wavelength, and a value for a range is a mean over photon energy. The dip is the lowest clear local minimum from 390 to 750 nm, and its place is only rough.", "The lowest plasmon is taken as the first energy at which ε₁ rises through zero with an ε₂ under 2, or under 5 if that zero is sharp. The strongest peak of energy loss can lie far higher. Over 8 eV ε₁ often grazes zero, so the plasmon can be many eV wide, and another zero could have counted. Its energy hasn't been tested against measurement."], "caution": "The crystal's structure or ground state is in some doubt; see the notes after the results.", "values": {"unscreened_plasma_energy_of_free_electrons_eV": 3.93, "least_unscreened_plasma_energy_over_polarisations_eV": 3.78, "polarisation_of_plasmon_and_onset": "none, as they are those of the mean ε", "lowest_plasmon_eV": 12.74, "interband_onset_eV": 0.42, "reflectance_percent": {"450 nm": 39, "550 nm": 45, "633 nm": 40, "650 nm": 39}, "permittivity_at_633_nm": {"ε1": 13, "ε2": 13}, "dip_in_reflectance": {"wavelength_nm": 440, "reflectance_percent": 38}, "interband_ε2": {"0.5 eV": 1.9, "0.75 eV": 4.9, "1 eV": 6.6, "1.25 eV": 7.3, "1.5 eV": 7.1, "2 eV": 14, "3 eV": 13, "5 eV": 7.1}, "colour_CIELAB": {"L*": 72, "a*": -6, "b*": 5, "C*": 7}, "sunlight_absorbed_by_an_opaque_piece_percent": 57, "daylight_through_a_10_nm_film_percent": 26, "width_of_hyperbolic_range_eV": 0.0, "absorption_of_a_small_sphere_in_water_um2_per_um3": {"400 to 700 nm": 13, "700 to 1350 nm": 8.3}, "mean_interband_ε2_from_800_to_2500_nm": 5.8}, "structure": {"cell": {"a": 4.242, "c": 4.803}, "sites": [["Sr", "1a", 0, 0, 0], ["Ga", "1b", "1/3", "2/3", 0.448], ["Ge", "1c", "2/3", "1/3", 0.5478]], "relaxed_in": "r²SCAN", "starting_structure": "a guess, made by putting other elements into a known structure and scaling its cell"}, "ground_state": {"method": "r²SCAN", "program": "dft", "energy_above_hull_meV_per_atom": 13, "magnetic_order": "none"}, "notes_on_the_results": {"notes": ["The free electrons' plasma energy is 3.93 eV (4.0 across c and 3.8 along c). The mean ε₁ first rises through zero at 0.92 eV, but with an ε₂ of 7.0 that is too damped to count as a plasmon. The lowest zero that is sharp, or has little loss, is the plasmon at 12.74 eV.", "Up to 8 eV, the mean ε₂ of the transitions between bands has local peaks of 17 at 2.2 eV and 14 at 3.6 eV. It first reaches 1 at 0.42 eV. A clear window, in which it stays under 1 just above the plasmon, is looked for only where the plasmon lies under 5 eV.", "At 633 nm, by axis, ε is 16 + 18i across c and 6.7 + 4.7i along c. Depending on the polarisation, it reflects 47% across c and 25% along c, a contrast of 22 points.", "Between 0.5 and 5 eV, a small sphere of it in water absorbs with its most prominent peak at 0.82 eV, where its cross-section for each volume is 12 μm² per μm³ and ε is −2.6 + 5.6i for the polarisation that absorbs most. By 5 eV that cross-section has risen further, to 69. The sphere's plasmon needs ε₁ near −3.5 and a small ε₂.", "From 3.55 eV to 5.86 eV, ε₁ is negative for one polarisation and positive for another, and that is the widest of several such stretches. But to count as hyperbolic it has to be larger in size than ε₂ in both, and no such range is 0.05 eV wide. Within that stretch it comes nearest at 4.44 eV, where ε is −6.1 + 10i across c and 6.1 + 10i along c.", "The remaining notes are on the crystal's structure and ground state.", "The crystal lies 13 meV per atom above another structure of this formula, one from the Materials Project in space group P6_3/mmc."]}, "run_times": {"this_property": ["r²SCAN single point with independent-particle optics (3 atoms, 900 k-points, 46 bands, k·p interpolation between the k-points): 38 s on 4 vCPUs (AMD EPYC)."]}}